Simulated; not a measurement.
{"formula": "NbO(PO4)", "space_group": "P4/n", "property": "Seebeck coefficient against doping and temperature", "of": {"carriers": "holes"}, "method": {"name": "Boltzmann equation at a constant relaxation time, on HSE06's bands with spin–orbit coupling, as our own script fitted them to its levels and r²SCAN's", "program": "The DFT code and BoltzTraP2 26.3.1", "known_error": "In our only tests with gaps over 1 eV in r²SCAN, on three oxides and TiCoSb, whose gaps reach 2.2 eV, it fell short of all 14 measured coefficients, typically by a third."}, "notes": ["BoltzTraP2 interpolated the bands from 206 k-points that symmetry leaves distinct, and misses further points near the edges by about 2 meV.", "Each mass is that of one parabolic band with as many holes and the same conductivity or Seebeck coefficient.", "The values without an axis are for grains of all orientations side by side.", "While one sign of carrier conducts, the coefficient depends on how the relaxation time changes with energy, and not on its length. The second set of values has scattering in proportion to the density of states, which in doped crystals missed measurements by more, nearly always falling short, and sometimes had the wrong sign.", "Doping only moves the Fermi level in the static crystal's bands, which is crude at 10²¹ per cm³. Phonon drag and polarons are left out, and whether the crystal can be so doped or so heated isn't calculated.", "The remaining notes are on the crystal's structure and ground state.", "In a wide-gap oxide of Ti, V, Nb, Ta, Mo or W, the gap in r²SCAN is typically 0 to 15% below the measured edge of absorption, by our tests."], "caution": "Some of these results are doubtful; see the notes after them.", "structure": {"origin_choice": 2, "cell": {"a": 6.419, "c": 4.103}, "sites": [["Nb", "2c", 0.25, 0.25, 0.2813], ["P", "2a", 0.25, 0.75, 0], ["O", "2c", 0.25, 0.25, 0.7098], ["O", "8g", 0.0561, 0.7302, 0.786]], "relaxed_in": "r²SCAN", "starting_structure": "a measured one from the Crystallography Open Database"}, "values": {"net_doping_per_cm3": [1e+18, 1e+19, 1e+20, 1e+21], "seebeck_coefficient_microvolt_per_K": {"300 K": [743, 545, 348, 160], "600 K": [818, 619, 421, 226], "900 K": [857, 658, 460, 263]}, "seebeck_coefficient_with_scattering_by_density_of_states_microvolt_per_K": {"300 K": [691, 493, 298, 126], "600 K": [787, 588, 391, 202], "900 K": [838, 640, 442, 248]}, "seebeck_coefficient_by_axis_microvolt_per_K": {"a": {"300 K": [736, 538, 341, 153], "600 K": [815, 617, 419, 225], "900 K": [860, 662, 464, 268]}, "c": {"300 K": [752, 554, 357, 168], "600 K": [820, 622, 423, 226], "900 K": [853, 655, 457, 259]}}, "conductivity_over_relaxation_time_1e18_per_ohm_m_s": {"300 K": [0.012, 0.12, 1.2, 11], "600 K": [0.0098, 0.098, 0.98, 9.4], "900 K": [0.0087, 0.086, 0.86, 8.4]}, "conductivity_over_relaxation_time_by_axis_1e18_per_ohm_m_s": {"a": {"300 K": [0.0098, 0.098, 0.97, 8.8], "600 K": [0.0078, 0.078, 0.78, 7.4], "900 K": [0.0069, 0.069, 0.69, 6.7]}, "c": {"300 K": [0.016, 0.16, 1.6, 15], "600 K": [0.014, 0.14, 1.4, 13], "900 K": [0.012, 0.12, 1.2, 12]}}, "fermi_level_below_the_valence_band_top_eV": {"300 K": [-0.16, -0.1, -0.04, 0.03], "600 K": [-0.38, -0.26, -0.14, -0.01], "900 K": [-0.61, -0.43, -0.25, -0.07]}, "conductivity_mass_in_electron_masses": {"300 K": [2.4, 2.4, 2.4, 2.6], "600 K": [2.9, 2.9, 2.9, 3.0], "900 K": [3.3, 3.3, 3.3, 3.4]}, "seebeck_mass_in_electron_masses": {"300 K": [6.9, 6.9, 6.9, 6.7], "600 K": [6.1, 6.2, 6.1, 6.0], "900 K": [5.6, 5.6, 5.5, 5.4]}, "highest_power_factor_over_relaxation_time_1e10_W_per_m_K2_s": {"300 K": 28, "600 K": 48, "900 K": 58}, "doping_at_that_power_factor_per_cm3": {"300 K": 1e+21, "600 K": 1e+21, "900 K": 1e+21}, "seebeck_coefficient_at_that_power_factor_microvolt_per_K": {"300 K": 163, "600 K": 226, "900 K": 263}, "gap_of_these_bands_eV": 4.96}, "ground_state": {"method": "r²SCAN", "program": "dft", "energy_above_hull_meV_per_atom": 0, "magnetic_order": "none"}, "notes_on_the_results": {"notes": ["The bands are r²SCAN's, corrected by a fit to HSE06's own levels at 39 k-points. Near the edges the fit misses a point that is left out of it by about 3 meV, on average.", "The bands have a gap of 4.96 eV, against a gap of 3.82 eV in r²SCAN with spin–orbit coupling.", "Within 0.3 eV of their top, the valence bands have maxima at R (2 valleys, shared by 2 bands), at Γ (one valley, 0.01 eV lower), at Z (one valley, 0.06 eV lower), at Z (one valley, 0.14 eV lower) and further off at other points. Valleys with a barrier of under 15 meV between them count as one.", "The highest power factor is sought among the dopings of 10¹⁷ to 10²¹ per cm³ that give the coefficient the carriers' own sign, and leave the Fermi level within 0.5 eV of the gap. At 600 and 900 K it is still rising at one of those limits."]}, "run_times": {"this_property": ["r²SCAN+SOC single point with band energies, 5 runs (14 atoms, 54 k-points): from 5 s (bands at 4 k-points) to 29 s (bands at 106 k-points) on 16 vCPUs (Intel Xeon), summing to 80 s.", "Gaussian-process model of a hybrid's correction to the bands, 3 runs: 1 to 2 s each on 4 vCPUs (AMD EPYC), summing to 5 s.", "HSE06+SOC single point with band energies, 2 runs (14 atoms, 36 k-points, light settings): 42 s (bands at 12 k-points) and 78 s (bands at 18 k-points) on 16 vCPUs.", "BoltzTraP2, band interpolation and Boltzmann transport (14 atoms, 16 bands, 206 irreducible k-points): 6 s on 4 vCPUs (AMD EPYC).", "BoltzTraP2, band interpolation and search for valleys (14 atoms, 16 bands, 206 irreducible k-points): 2 s on 4 vCPUs (AMD EPYC).", "Together these used 54 vCPU-minutes."]}}